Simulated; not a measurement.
{"formula": "C6H10", "space_group": "P-1", "property": "band gap under pressure", "method": {"name": "r²SCAN+rVV10, from cells of slightly less and more volume with the shape and atoms relaxed, at 0 K", "program": "dft", "known_error": "In our tests of r²SCAN on nine mostly stiff crystals without moments, the gap's dE/d ln V was on average 1.0 eV from the measured one and its dE/dP 7 meV per GPa, though a soft crystal's error per GPa can be many times that."}, "notes": ["Its molecules, chains or layers are only weakly bound to one another, so the modulus, and any slope per GPa, is rough.", "The remaining notes are on the crystal's structure and ground state.", "In a crystal of molecules, the gap in r²SCAN+rVV10 was typically 35 to 45% narrower than by G₀W₀ in our tests."], "caution": "Some of these results are doubtful; see the notes after them.", "structure": {"cell": {"a": 6.245, "b": 6.325, "c": 7.294, "alpha": 79.5, "beta": 71.09, "gamma": 61.66}, "sites": [["C", "2i", 0.0035, 0.4972, 0.2412], ["C", "2i", 0.0624, 0.2365, 0.2668], ["C", "2i", 0.167, 0.5793, 0.2347], ["C", "2i", 0.3129, 0.0804, 0.3176], ["C", "2i", 0.4328, 0.4178, 0.2449], ["C", "2i", 0.486, 0.8394, 0.8016], ["H", "2i", 0.0648, 0.1774, 0.133], ["H", "2i", 0.0925, 0.7853, 0.62], ["H", "2i", 0.1083, 0.7719, 0.2195], ["H", "2i", 0.1844, 0.3764, 0.7724], ["H", "2i", 0.2837, 0.098, 0.4715], ["H", "2i", 0.3023, 0.9598, 0.7749], ["H", "2i", 0.3755, 0.8907, 0.2968], ["H", "2i", 0.4473, 0.4212, 0.3907], ["H", "2i", 0.4374, 0.515, 0.8549], ["H", "2i", 0.4622, 0.8467, 0.9564]], "relaxed_in": "r²SCAN+rVV10", "starting_structure": "a measured one, of the deuterated compound, from the Crystallography Open Database"}, "values": {"gap_slope_with_pressure_meV_per_GPa": -65.5, "gap_slope_with_log_volume_eV": 0.68, "least_direct_gap_slope_with_log_volume_eV": 1.13, "hydrostatic_bulk_modulus_GPa": 10.4}, "ground_state": {"method": "r²SCAN+rVV10", "program": "dft", "energy_above_hull_meV_per_atom": 98, "band_gap_eV": 4.89, "magnetic_order": "none"}, "notes_on_the_results": {"notes": ["With 2% less and more volume (steps of 0.02 in ln V), and the shape and atoms relaxed, the pressure changes by +0.22 and −0.19 GPa, which is a bulk modulus of 10.4 GPa. Each 1% of volume changes a by 0.27%, b by 0.25% and c by 0.44%, and the angles too.", "The r²SCAN+rVV10 gap changes by −18 meV when squeezed and by +10 meV when stretched, so dE/d ln V is 0.68 eV and dE/dP is −65.5 meV per GPa. The two sides differ, so that slope is rough.", "The least direct gap changes by −23 meV when squeezed and by +22 meV when stretched, so its dE/d ln V is 1.13 eV and its dE/dP is −108.4 meV per GPa.", "A slope of under 1 eV in the volume is within the method's error, so even its sign is unsure.", "The remaining notes are on the crystal's structure and ground state.", "Its volume ends 5% smaller than in the measured structure from which it began. The calculation leaves out thermal and zero-point expansion."]}, "run_times": {"this_property": ["r²SCAN+rVV10 relaxation in a fixed cell, 11 runs (32 atoms, 180 k-points): from 7 s (1 step) to 59 s (8 steps) on 16 vCPUs, summing to 5.5 min.", "r²SCAN+rVV10 single point with band energies, 3 runs (32 atoms, 48 k-points): from 4 s (bands at 96 k-points) to 8 s (bands at 65 k-points) on 16 vCPUs, summing to 16 s.", "Together these used 92 vCPU-minutes."]}}